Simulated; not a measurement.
{"formula": "LaTaN3", "space_group": "C2/m", "property": "electric field gradients and quadrupole couplings", "method": {"name": "r²SCAN", "program": "dft", "known_error": "In our tests on 74 crystals, 83 quadrupole couplings of various elements lay typically 10% from the measured ones, and within 25% four times in five, though small ones can be far off."}, "notes": ["The gradients are for atoms at rest. Vzz is the tensor's principal value of largest size. A coupling is the size of eQVzz/h, for the isotope's tabulated quadrupole moment Q (Stone, IAEA, INDC(NDS)-0833, 2021). A site's number counts its element's sites in the structure's order.", "Spin–orbit coupling is left out, which can move the gradients at and beside Ta. In our tests it moved some heavy elements' by next to nothing, and Bi's in Bi₂Se₃ by over half.", "The remaining notes are on the crystal's structure and ground state.", "The gap in r²SCAN is typically 20 to 30% too narrow, by our tests."], "caution": "The crystal's structure or ground state is in some doubt; see the notes after the results.", "values": {"sites": {"La": {"Vzz_1e21_V_per_m2": 24.5, "asymmetry": 0.1, "isotope": "139La", "quadrupole_coupling_size_MHz": 122, "highest_NQR_line_MHz": 26.1}, "Ta": {"Vzz_1e21_V_per_m2": 11.7, "asymmetry": 0.45, "isotope": "181Ta", "quadrupole_coupling_size_MHz": 899, "highest_NQR_line_MHz": 189}, "N1": {"Vzz_1e21_V_per_m2": 0.51, "asymmetry": 0.52, "Vzz_axis": "at 83° to its shortest bond (to Ta)", "isotope": "14N", "quadrupole_coupling_size_MHz": 0.252, "highest_NQR_line_MHz": 0.222}, "N2": {"Vzz_1e21_V_per_m2": -2.97, "asymmetry": 0.53, "Vzz_axis": "towards a neighbouring Ta", "isotope": "14N", "quadrupole_coupling_size_MHz": 1.47, "highest_NQR_line_MHz": 1.29}, "N3": {"Vzz_1e21_V_per_m2": 9.17, "asymmetry": 0.38, "Vzz_axis": "towards a neighbouring N", "isotope": "14N", "quadrupole_coupling_size_MHz": 4.53, "highest_NQR_line_MHz": 3.83}}}, "structure": {"cell": {"a": 11.866, "b": 4.003, "c": 6.441, "beta": 104.26}, "sites": [["La", "4i", 0.1186, 0, 0.3364], ["Ta", "4i", 0.3492, 0, 0.1174], ["N", "4i", 0.1697, 0, 0.9748], ["N", "4i", 0.3389, 0, 0.4051], ["N", "4i", 0.4762, 0, 0.8814]], "relaxed_in": "r²SCAN", "starting_structure": "a calculated one from the Alexandria database"}, "ground_state": {"method": "r²SCAN", "program": "dft", "energy_above_hull_meV_per_atom": 89, "magnetic_order": "none"}, "notes_on_the_results": {"notes": ["By Löwdin's projections, N1's p orbital along the axis of Vzz holds 1.41 electrons, and the two across it 1.43 each on average; N2's p orbital along the axis of Vzz holds 1.42 electrons, and the two across it 1.36 each on average; N3's p orbital along the axis of Vzz holds 1.05 electrons, and the two across it 1.48 each on average. These counts move charge from anions to cations, so they compare only between sites with like neighbours, and to about 0.03 electron. In our tests such counts followed large changes of a gradient, but not always those of about 10%.", "The remaining notes are on the crystal's structure and ground state.", "Another structure of this formula, one from the Materials Project in space group P2_1/c, lies 29 meV per atom below the crystal."]}, "run_times": {"this_property": ["r²SCAN single point with electric field gradients (10 atoms, 288 k-points): 26 s on 4 vCPUs (Intel Xeon).", "r²SCAN single point (10 atoms, 288 k-points): 34 s on 4 vCPUs (Intel Xeon).", "Together these used 4.0 vCPU-minutes."]}}